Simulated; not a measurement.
{"formula": "Na2Cu2SnS4", "space_group": "C2/m", "property": "electric field gradients and quadrupole couplings", "method": {"name": "r²SCAN", "program": "dft", "known_error": "In our tests on 74 crystals, 83 quadrupole couplings of various elements lay typically 10% from the measured ones, and within 25% four times in five, though small ones can be far off."}, "notes": ["The gradients are for atoms at rest. Vzz is the tensor's principal value of largest size. A coupling is the size of eQVzz/h, for the isotope's tabulated quadrupole moment Q (Stone, IAEA, INDC(NDS)-0833, 2021). A site's number counts its element's sites in the structure's order.", "Spin–orbit coupling is left out, which can move the gradients at and beside Sn. In our tests it moved some heavy elements' by next to nothing, and Bi's in Bi₂Se₃ by over half.", "The remaining notes are on the crystal's structure and ground state.", "r²SCAN puts Cu's and Ag's filled d levels too high, so such a compound's gap is typically 0.6 to 1.1 eV too narrow, and can close."], "caution": "Some of these results are doubtful; see the notes after them.", "values": {"sites": {"Na": {"Vzz_1e21_V_per_m2": 0.66, "asymmetry": 0.57, "isotope": "23Na", "quadrupole_coupling_size_MHz": 1.66, "highest_NQR_line_MHz": 0.872}, "Cu": {"Vzz_1e21_V_per_m2": 2.12, "asymmetry": 0.29, "Vzz_axis": "at 17° to its shortest bond (to S)", "isotope": "63Cu", "quadrupole_coupling_size_MHz": 11.3, "highest_NQR_line_MHz": 5.71}, "Sn": {"Vzz_1e21_V_per_m2": -2.79, "asymmetry": 0.38}, "S1": {"Vzz_1e21_V_per_m2": 8.62, "asymmetry": 0.37, "isotope": "33S", "quadrupole_coupling_size_MHz": 14.5, "highest_NQR_line_MHz": 7.4}, "S2": {"Vzz_1e21_V_per_m2": -5.45, "asymmetry": 0.54, "isotope": "33S", "quadrupole_coupling_size_MHz": 9.15, "highest_NQR_line_MHz": 4.79}}}, "structure": {"cell": {"a": 14.236, "b": 3.776, "c": 7.231, "beta": 116.93}, "sites": [["Na", "4i", 0.143, 0, 0.548], ["Cu", "4i", 0.3105, 0, 0.0296], ["Sn", "2a", 0, 0, 0], ["S", "4i", 0.2033, 0, 0.1915], ["S", "4i", 0.4893, 0, 0.2432]], "relaxed_in": "r²SCAN", "starting_structure": "a calculated one from the Alexandria database"}, "ground_state": {"method": "r²SCAN", "program": "dft", "energy_above_hull_meV_per_atom": 40, "magnetic_order": "none"}, "notes_on_the_results": {"notes": ["By Löwdin's projections, Cu's d orbitals hold 9.79 electrons, and dxy + dx²−y² − (dxz + dyz)/2 − dz² is +0.05, with z along the axis of Vzz. These counts move charge from anions to cations, so they compare only between sites with like neighbours, and to about 0.03 electron. A positive imbalance makes Vzz more positive, but uneven p orbitals, which aren't counted, often outweigh it.", "At Na, Sn, S1 and S2, a coarser mesh of k-points may change the gradient by up to a quarter, or by 0.04 × 10²¹ V/m² where it is small."]}, "run_times": {"this_property": ["r²SCAN single point with electric field gradients, 2 runs (9 atoms): 17 s (1,152 k-points) and 61 s (2,592 k-points) on 16 vCPUs (Intel Xeon).", "r²SCAN single point (9 atoms, 512 k-points): 19 s on 16 vCPUs (Intel Xeon).", "Together these used 26 vCPU-minutes."]}}